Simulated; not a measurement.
{"formula": "K2MgFeCl6", "space_group": "C2/m", "property": "effective masses", "method": {"name": "r²SCAN+U without spin–orbit coupling or phonons, as the bare bands' conductivity masses, averaged over each edge's carriers at 300 K", "program": "The DFT code and BoltzTraP2 26.3.1"}, "notes": ["A carrier's mass is the harmonic mean over directions.", "The distance to the next band is the least at one k-point, among the states within 0.1 eV of the edge.", "The moments are held in their order, which a real crystal may have lost at 300 K. Another order, even of nearly the same energy, can halve or double a heavy mass.", "Values are capped at 50 mₑ. A heavier mass is only rough, and the interpolation's noise can make it far too light.", "These masses can depend strongly on the U, and with the same U two codes differed by a quarter in one of our tests. Real carriers in such a crystal may hop as small polarons, which are left out.", "The remaining notes are on the crystal's structure and ground state.", "In our tests on five chlorides and bromides, the gap in r²SCAN with a U was up to 1.5 eV too narrow.", "r²SCAN+U can choose the wrong magnetic order, or give one to a crystal that really has none.", "With a U, an order of the d orbitals can distort a crystal far more than it really does."], "caution": "Some of these results are doubtful; see the notes after them.", "structure": {"cell": {"a": 9.686, "b": 10.165, "c": 6.862, "beta": 134.59}, "sites": [["K", "4g", 0, 0.2492, 0], ["Mg", "2c", 0, 0, 0.5], ["Fe", "2d", 0, 0.5, 0.5], ["Cl", "4h", 0, 0.2482, 0.5], ["Cl", "4i", 0.198, 0, 0.9977], ["Cl", "4i", 0.3057, 0, 0.6033]], "relaxed_in": "r²SCAN+U (U = 2.5 eV on Fe)", "starting_structure": "a calculated one from the Alexandria database"}, "values": {"electron_mass_mₑ": 6.8, "electron_masses_by_direction_mₑ": {"along b": 4.7, "normal to the ab plane": 4.7, "along a": "over 50"}, "electron_density_of_states_mass_mₑ": 4.8, "effective_density_of_conduction_states_at_300_K_per_cm3": 2.6e+20, "distance_to_the_next_conduction_band_of_its_spin_eV": 0.02, "hole_mass_mₑ": 5.0, "hole_masses_by_direction_mₑ": {"along b": 3.3, "normal to the ab plane": 3.4, "along a": "over 50"}, "hole_density_of_states_mass_mₑ": 5.7, "effective_density_of_valence_states_at_300_K_per_cm3": 3.4e+20, "distance_to_the_next_valence_band_of_its_spin_eV": 0.85}, "ground_state": {"method": "r²SCAN+U", "program": "dft", "energy_above_hull_meV_per_atom": 24, "magnetic_order": "antiferromagnetic"}, "notes_on_the_results": {"notes": ["Electrons: 4.68 mₑ along b, 4.68 normal to the ab plane and 83 along a, with a harmonic mean of 6.83. Their density-of-states mass, with all bands and valleys, is 4.79 mₑ. At the edge's own wavevector, the next band of its spin lies 0.13 eV higher. Among the states within 0.1 eV of the edge, that vertical distance falls to about 0.02 eV.", "Holes: 3.32 mₑ along b, 3.41 normal to the ab plane and over 100000 along a, with a harmonic mean of 5.04. Their density-of-states mass, with all bands and valleys, is 5.72 mₑ. At the edge's own wavevector, the next band of its spin lies 0.99 eV lower. Among the states within 0.1 eV of the edge, that vertical distance falls to about 0.85 eV.", "The magnetic cell is twice as large as the crystal's primitive cell. That folds the bands, so the next band can be the same one, brought from another wavevector.", "The remaining notes are on the crystal's structure and ground state.", "The crystal's relaxation began in space group R-3 with 10 atoms in the primitive cell, and didn't keep that symmetry."], "on_the_method": {"known_error": "We have no test on magnets or on bands as narrow as its electrons' and holes', whose masses depend strongly on the functional and the U, and whose real carriers often hop as small polarons."}}, "run_times": {"this_property": ["r²SCAN+U single point with band energies, 5 runs (20 atoms, 96 k-points, spin-polarised): from 49 s (bands at 56 k-points) to 9.6 min (bands at 320 k-points) on 16 vCPUs (Intel Xeon), summing to 16 min.", "BoltzTraP2, band interpolation and Boltzmann transport (20 atoms, 8 bands, 321 irreducible k-points): 3 s on 4 vCPUs (AMD EPYC).", "Together these used 4.2 vCPU-hours."]}}